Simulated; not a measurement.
{"formula": "Cr2P3TeO12", "space_group": "Cc", "property": "magnetic ground state among collinear orders", "method": {"name": "r²SCAN+U (U = 1 eV on Cr)", "program": "dft", "known_error": "On oxides and halides with a U in our tests, it told rightly whether a magnet has a net moment or is an antiferromagnet in 158 of 184, missed measured ordered moments by 0.3 μB on average, and gave an order to 10 of 11 that really have none. Its competing phases and elements may have used any of our builds. Put on one zero, their energies agreed within 0.13 meV per atom in nine of ten, but about one magnetic run in fifty ended in another state."}, "notes": ["The moments are spins alone, and a site's is that within a sphere whose radius is about 0.4 of its atom's shortest bond.", "A label such as Cr1 counts that element's sites, in the structure's order.", "The values with spin–orbit coupling rest on a further run, with no atom moved and the spins started along c. All the others leave it out.", "In our tests on oxides, the gap in r²SCAN with a U missed measured ones by 0.5 eV on average, and was about as often too wide as too narrow.", "With spin–orbit coupling a gap in r²SCAN+U is usually too narrow, so it needn't be nearer the real one than the gap without."], "caution": "Some of these results are doubtful; see the notes after them.", "structure": {"cell": {"a": 14.691, "b": 8.459, "c": 8.726, "beta": 122.79}, "sites": [["Cr", "4a", 0, 0.2469, 0], ["Cr", "4a", 0.2047, 0.2514, 0.6169], ["P", "4a", 0.1018, 0.4592, 0.8013], ["P", "4a", 0.2405, 0.115, 0.2896], ["P", "4a", 0.462, 0.3851, 0.8219], ["Te", "4a", 0.3608, 0.2348, 0.0747], ["O", "4a", 0.0128, 0.3423, 0.7962], ["O", "4a", 0.0342, 0.45, 0.1254], ["O", "4a", 0.0578, 0.181, 0.4963], ["O", "4a", 0.1476, 0.188, 0.1171], ["O", "4a", 0.1589, 0.45, 0.4772], ["O", "4a", 0.187, 0.3486, 0.8066], ["O", "4a", 0.2472, 0.1523, 0.4637], ["O", "4a", 0.2489, 0.0628, 0.7742], ["O", "4a", 0.3438, 0.1921, 0.3013], ["O", "4a", 0.3613, 0.3076, 0.8077], ["O", "4a", 0.4548, 0.4344, 0.3367], ["O", "4a", 0.4607, 0.3551, 0.6499]], "relaxed_in": "r²SCAN+U (U = 1 eV on Cr)", "starting_structure": "a calculated one from the Materials Project"}, "values": {"magnetic_order": "ferrimagnetic", "kind_of_order_is_decided_in_this_method": true, "net_moment_μB_per_formula_unit": 1.0, "magnetisation_T": 0.051, "site_moments_μB": {"Cr1": -2.34, "Cr2": 2.38, "Te": 0.19, "O8": 0.05, "O11": 0.08}, "with_spin_orbit": {"sizes_of_spin_moments_μB": {"Cr": 2.36, "Te": 0.19}, "net_spin_moment_μB_per_formula_unit": 0.98}, "without_it_on_the_same_k_points": {"sizes_of_spin_moments_μB": {"Cr": 2.36, "Te": 0.19}, "net_spin_moment_μB_per_formula_unit": 1.0}, "list_of_orders_from_another_structure_or_filling": [{"order": "the ground state's order (spins opposed in all of the Cr1–Cr2 pairs at 4.53 Å, all at 4.97 Å and all at 5.64 Å)", "energy_meV_per_magnetic_atom": -25}, {"order": "spins opposed in half of the Cr1–Cr2 pairs at 4.53 Å, 2/3 at 4.97 Å and none at 5.64 Å", "energy_meV_per_magnetic_atom": -23}, {"order": "spins opposed in half of the Cr1–Cr2 pairs at 4.53 Å, 2/3 at 4.97 Å and all at 5.64 Å", "energy_meV_per_magnetic_atom": -23}, {"order": "spins opposed in none of the Cr1–Cr2 pairs at 4.53 Å, 1/3 at 4.97 Å and all at 5.64 Å", "energy_meV_per_magnetic_atom": -21}, {"order": "parallel spins", "energy_meV_per_magnetic_atom": 0}]}, "ground_state": {"method": "r²SCAN+U", "program": "dft", "energy_above_hull_meV_per_atom": 94}, "notes_on_the_results": {"notes": ["By their coarse meshes of k-points, the list's energies can be several meV off.", "The runs in the list of orders had another structure, spin state or filling of the orbitals than the ground state, so their energies don't measure the coupling of its spins.", "The crystal's relaxation began in space group R-3c with 36 atoms in the primitive cell, and didn't keep that symmetry.", "Spins are opposed in all of the Cr1–Cr2 pairs at 4.53 Å and in all at 4.97 Å.", "This is the lowest state found from 25 collinear starts. The list's distances and energies, per Cr, are from rougher runs with fewer k-points, on one structure close to the final one. With the two compared states relaxed and with the full k-points, this state lies 23 meV per Cr below parallel spins. The list leaves out further states, from −21 up.", "The starting structure's symmetry leaves electrons in a partly filled degenerate level, so strains that split it were tried too, and led to this state.", "Parallel spins gain 146 meV per Cr on leaving the crystal's symmetry, under which the electrons share a degenerate level's orbitals equally. That comes from filling some of those orbitals rather than others, together with the distortion, and mostly from the filling if the atoms hardly move. The comparison of the orders allows for it.", "The ground state's band edges weren't searched for again with spin–orbit coupling, so its gap with that may be too wide."]}}